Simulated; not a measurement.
{"formula": "Pt2B", "space_group": "P2_1/c", "property": "electric field gradients and quadrupole couplings", "method": {"name": "r²SCAN", "program": "dft", "known_error": "These runs use's own PAW data, which differ from the ground state's."}, "notes": ["The gradients are for atoms at rest. Vzz is the tensor's principal value of largest size. A coupling is the size of eQVzz/h, for the isotope's tabulated quadrupole moment Q (Stone, IAEA, INDC(NDS)-0833, 2021). A site's number counts its element's sites in the structure's order.", "Spin–orbit coupling is left out, which can move the gradients at and beside Pt. In our tests it moved some heavy elements' by next to nothing, and Bi's in Bi₂Se₃ by over half."], "caution": "Some of these results are doubtful; see the notes after them.", "structure": {"cell": {"a": 5.455, "b": 5.321, "c": 5.477, "beta": 102.06}, "sites": [["Pt", "4e", 0.024, 0.2482, 0.4196], ["Pt", "4e", 0.4617, 0.7492, 0.5002], ["B", "4e", 0.2774, 0.0394, 0.7079]], "relaxed_in": "r²SCAN", "starting_structure": "a calculated one from the Alexandria database"}, "values": {"sites": {"Pt1": {"Vzz_1e21_V_per_m2": -10.2, "asymmetry": 0.48, "Vzz_axis": "at 77° to its shortest bond (to B)"}, "Pt2": {"Vzz_1e21_V_per_m2": 5.69, "asymmetry": 0.46, "Vzz_axis": "at 27° to its shortest bond (to B)"}, "B": {"Vzz_1e21_V_per_m2": 0.32, "asymmetry": 0.49, "isotope": "11B", "quadrupole_coupling_size_MHz": 0.315, "highest_NQR_line_MHz": 0.163}}}, "ground_state": {"method": "r²SCAN", "program": "dft", "energy_above_hull_meV_per_atom": 30, "magnetic_order": "none"}, "notes_on_the_results": {"notes": ["At Pt2, a coarser mesh of k-points changes the gradient by 10%.", "By Löwdin's projections in the DFT code, Pt1's d orbitals hold 8.89 electrons, and dxy + dx²−y² − (dxz + dyz)/2 − dz² is +0.02, with z along the axis of Vzz; Pt2's d orbitals hold 8.81 electrons, and dxy + dx²−y² − (dxz + dyz)/2 − dz² is −0.02, with z along the axis of Vzz. These counts move charge from anions to cations, so they compare only between sites with like neighbours, and to about 0.03 electron. A positive imbalance makes Vzz more positive, but uneven p orbitals, which aren't counted, often outweigh it.", "The gradient at Pt1 and Pt2 is what is left of large parts that cancel.", "At B, a coarser mesh of k-points may change the gradient by up to a quarter, or by 0.04 × 10²¹ V/m² where it is small.", "We haven't compared a gradient at Pt1 and Pt2 with measurement, so the known error doesn't cover it.", "The remaining notes are on the crystal's structure and ground state.", "The crystal lies 30 meV per atom above another structure of this formula, one built by analogy with a form of Pd₂B, in space group Pnnm."]}, "run_times": {"this_property": ["r²SCAN single point with electric field gradients (12 atoms, 1,200 k-points): 2.6 min on 4 vCPUs (Intel Xeon).", "r²SCAN single point with electric field gradients on a coarser k-mesh as a check (12 atoms, 576 k-points): 87 s on 4 vCPUs (Intel Xeon).", "r²SCAN single point (12 atoms, 576 k-points): 21 s on 16 vCPUs (AMD EPYC).", "Together these used 22 vCPU-minutes."]}}